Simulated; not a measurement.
{"formula": "NaTi8O13", "space_group": "P1", "property": "orbital make-up of the electronic states", "method": {"name": "r²SCAN+U (U = 1.4 eV on Ti), with Löwdin's projections of the states", "program": "our DFT code", "known_error": "In our tests on eleven compounds of Cr to Ni, VASP's U, which acts on other orbitals than our DFT code's, gave the d states 1 to 9 points more of the valence edge, in one made the lowest empty state another band's, and moved the d states' centre up by up to 0.4 eV and the anion's p down by up to 0.6 in the five where those were compared, while another choice of orbitals often changes a share by 10 to 60% of itself."}, "notes": ["Our DFT code projects the states on free atoms' orbitals, made orthogonal by Löwdin's method, and our own script averages over energy, so counts and shares are approximate.", "A shell's centre is the mean energy of the middle 80% of its filled states, over all its element's atoms, and its marks are the means around their 10% and 90% points. Its count includes its share of the bonds, so a formally empty shell has one too.", "What a shell has below the lowest energy that is counted, as in the 2s bands of N, O and F, is left out, so its count can be short.", "Energies are from the valence-band top, and states are counted down to −12 eV. A shell may have gaps between its marks, so its centre is a mean and needn't be a level. Weight in a distant band can pull a mark far out, and the centre too.", "The U lowers the filled states of the shell that it acts on and raises the empty ones, so these figures depend on its size.", "The shares of the highest filled and the lowest empty state are means over any states that are degenerate with them. Those within 0.3 eV can differ, since a flatter band nearby can outweigh that state.", "The rest of the states lies in shells that aren't named, such as most elements' outer s, or in no orbital, as between the atoms. Most metals' empty p shells aren't projected on, so their neighbours' counts and shares take in part of that weight.", "The remaining notes are on the crystal's structure and ground state.", "r²SCAN+U can choose the wrong magnetic order, or give one to a crystal that really has none.", "A U can give moments to a compound with one d electron that really has none, as it does the metal SrVO₃, and VO₂, whose ions really pair.", "With a U, an order of the d orbitals can distort a crystal far more than it really does."], "caution": "The crystal's structure or ground state is in some doubt; see the notes after the results.", "structure": {"cell": {"a": 6.502, "b": 6.518, "c": 6.606, "alpha": 74.38, "beta": 74.8, "gamma": 75.14}, "sites": [["Na", "1a", 0, 0, 0], ["Ti", "1a", 0.2569, 0.4062, 0.5875], ["Ti", "1a", 0.322, 0.2176, 0.1708], ["Ti", "1a", 0.452, 0.8091, 0.5172], ["Ti", "1a", 0.5265, 0.6293, 0.1263], ["Ti", "1a", 0.6407, 0.348, 0.7806], ["Ti", "1a", 0.7279, 0.1621, 0.405], ["Ti", "1a", 0.862, 0.7533, 0.7167], ["Ti", "1a", 0.9129, 0.5435, 0.3129], ["O", "1a", 0.0118, 0.2222, 0.2719], ["O", "1a", 0.1798, 0.7167, 0.628], ["O", "1a", 0.237, 0.5143, 0.2531], ["O", "1a", 0.3227, 0.2879, 0.8847], ["O", "1a", 0.4003, 0.1329, 0.4943], ["O", "1a", 0.4043, 0.9082, 0.2034], ["O", "1a", 0.5555, 0.6731, 0.8073], ["O", "1a", 0.5822, 0.4869, 0.4549], ["O", "1a", 0.6233, 0.2917, 0.1038], ["O", "1a", 0.7711, 0.069, 0.7204], ["O", "1a", 0.7762, 0.8409, 0.4141], ["O", "1a", 0.8447, 0.673, 0.0411], ["O", "1a", 0.9404, 0.4415, 0.6398]], "relaxed_in": "r²SCAN+U (U = 1.4 eV on Ti)", "starting_structure": "a calculated one from the Materials Project"}, "values": {"filled_shells": {"Ti 3d": {"electrons_per_atom": 2.1, "centre_eV": -3.95, "lower_mark_eV": -6.8, "upper_mark_eV": -0.2}, "O 2p": {"electrons_per_atom": 5.0, "centre_eV": -5.23, "lower_mark_eV": -6.9, "upper_mark_eV": -3.7}}, "shares_within_0.3_eV_of_the_valence_band_top_percent": {"Ti 3d": 84, "O 2p": 14, "the rest": 2}, "shares_within_0.3_eV_of_the_conduction_band_bottom_percent": {"Ti 3d": 89, "O 2p": 9, "the rest": 2}, "shares_of_the_highest_filled_state_percent": {"Ti 3d": 86, "O 2p": 13, "the rest": 1}, "shares_of_the_lowest_empty_state_percent": {"Ti 3d": 87, "O 2p": 11, "the rest": 2}}, "ground_state": {"method": "r²SCAN+U", "program": "our DFT code", "energy_above_hull_meV_per_atom": 39, "magnetic_order": "antiferromagnetic"}, "notes_on_the_results": {"notes": ["The remaining notes are on the crystal's structure and ground state.", "The crystal's relaxation began in space group R-3 with 22 atoms in the primitive cell, and didn't keep that symmetry.", "Against the structure on which the magnetic orders were first compared, the lowest one's relaxation strains the crystal by up to 1.8% and shifts atoms by up to 0.56 Å.", "The electrons with a U may settle in several states, and this is the lowest that a search found in this cell."]}, "run_times": {"this_property": ["Our DFT code, r²SCAN+U single point with density of states (44 atoms, 60 k-points, 378-point k-mesh for the density of states, spin-polarised): 11 min on 16 vCPUs (AMD EPYC)."]}}